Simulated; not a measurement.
{"formula": "Ge3SbSe6", "space_group": "P2_1/m", "property": "Bader charges", "method": {"name": "r²SCAN+rVV10, with Bader's analysis of the density", "program": "our DFT code", "known_error": "In our tests on over 100 crystals, our DFT code's and VASP's mean charges of an element differed by 0.01 e in the median, and by about 0.3 e at most, in perchlorates, where our DFT code's match a calculation with all the electrons."}, "notes": ["Sites are numbered by element in the order of the structure's list, and are given only where an element's atoms differ by 0.05 e or more.", "A Bader charge is not an oxidation state: in a salt it's usually smaller, and in an alloy it also counts how the atoms share the space.", "Our own script averages the atoms' charges, and gives any maximum of the density on a bond between two like atoms of a non-metal or metalloid to those atoms.", "Electrons between the atoms, as in an electride, count as an atom's unless the density has a maximum there.", "The values leave out spin–orbit coupling."], "values": {"mean_charges_e": {"Ge": 0.85, "Sb": 0.96, "Se": -0.58}, "charges_of_unlike_sites_e": {"Ge1": 0.69, "Ge2": 0.81, "Ge3": 1.04, "Se1": -0.58, "Se2": -0.6, "Se3": -0.55, "Se4": -0.53, "Se5": -0.61, "Se6": -0.62}, "mean_basin_volumes_Å3": {"Ge": 17.0, "Sb": 24.2, "Se": 29.5}}, "structure": {"cell": {"a": 11.3, "b": 3.665, "c": 12.692, "beta": 106.16}, "sites": [["Ge", "2e", 0.068, 0.25, 0.3678], ["Ge", "2e", 0.4198, 0.25, 0.8839], ["Ge", "2e", 0.6432, 0.25, 0.5455], ["Sb", "2e", 0.8445, 0.25, 0.0407], ["Se", "2e", 0.2713, 0.25, 0.3121], ["Se", "2e", 0.3969, 0.25, 0.0735], ["Se", "2e", 0.4426, 0.25, 0.5996], ["Se", "2e", 0.7418, 0.25, 0.2067], ["Se", "2e", 0.8466, 0.25, 0.4928], ["Se", "2e", 0.9948, 0.25, 0.8601]], "relaxed_in": "r²SCAN+rVV10", "starting_structure": "a calculated one from the Alexandria database"}, "ground_state": {"method": "r²SCAN+rVV10", "program": "our DFT code", "energy_above_hull_meV_per_atom": 107, "magnetic_order": "none"}, "run_times": {"this_property": ["Our DFT code, r²SCAN+rVV10 single point with Bader charges (20 atoms, 180 k-points): 51 s on 16 vCPUs (AMD EPYC)."]}}